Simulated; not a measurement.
{"formula": "C6H12Cl2CuN4O4", "space_group": "P2_1/c", "property": "effective masses", "method": {"name": "r²SCAN+rVV10 without spin–orbit coupling or phonons, as the bare bands' conductivity masses, averaged over each edge's carriers at 300 K", "program": "The DFT code and BoltzTraP2 26.3.1"}, "notes": ["A carrier's mass is the harmonic mean over directions.", "The distance to the next band is the least at one k-point, among the states within 0.1 eV of the edge.", "A density-of-states mass is that of one band with both spins which would hold as many carriers.", "The moments are held in their order, which a real crystal may have lost at 300 K. Another order, even of nearly the same energy, can halve or double a heavy mass.", "Values are capped at 50 mₑ. A heavier mass is only rough, and the interpolation's noise can make it far too light.", "Coordinates of k are in the reciprocal axes of the conventional cell.", "The remaining notes are on the crystal's structure and ground state.", "r²SCAN binds monovalent Cu in oxides too weakly against divalent Cu and the metal, by about 0.1 eV for each Cu atom in our test against measurement. So it makes Cu₂O unstable against CuO and Cu, though the real one is stable. r²SCAN binds monovalent Cu in halides too weakly against divalent Cu and the metal, by 0.3 to 0.5 eV for each Cu atom in our tests against measurement. So it makes the real CuCl, CuBr and CuI unstable, and halides with less Cu too stable.", "Without a U, the gap in r²SCAN+rVV10 of a compound with moments on an open d shell can be several times too narrow.", "r²SCAN+rVV10 can choose the wrong magnetic order, or give one to a crystal that really has none."], "caution": "Some of these results are doubtful; see the notes after them.", "structure": {"cell": {"a": 8.265, "b": 7.292, "c": 10.769, "beta": 119.3}, "sites": [["Cu", "2a", 0, 0, 0], ["C", "4e", 0.166, 0.1748, 0.4576], ["C", "4e", 0.2162, 0.0278, 0.8603], ["C", "4e", 0.2991, 0.2025, 0.9404], ["O", "4e", 0.0515, 0.238, 0.4922], ["O", "4e", 0.1012, 0.5669, 0.3771], ["N", "4e", 0.1809, -0.0023, 0.443], ["N", "4e", 0.2757, 0.5267, 0.273], ["H", "4e", 0.0973, 0.5921, 0.9578], ["H", "4e", 0.2571, 0.5464, 0.8977], ["H", "4e", 0.2493, 0.6574, 0.2336], ["H", "4e", 0.3712, 0.2227, 0.3943], ["H", "4e", 0.3801, 0.0403, 0.7669], ["H", "4e", 0.4005, 0.1618, 0.0497], ["Cl", "4e", 0.3491, 0.5591, 0.731]], "relaxed_in": "r²SCAN+rVV10", "starting_structure": "a measured one from the Crystallography Open Database"}, "values": {"electron_mass_mₑ": "over 50", "electron_masses_by_direction_mₑ": {"at 4° from [10−1]": "over 50", "along b": "over 50", "at 13° from [101]": "over 50"}, "electron_density_of_states_mass_mₑ": 19, "effective_density_of_conduction_states_at_300_K_per_cm3": 2e+21, "conduction_bottom_at": "near k = (0.22, 0, 0.18)", "distance_to_the_next_conduction_band_of_its_spin_eV": 0.0, "distance_to_the_conduction_bottom_of_the_other_spin_eV": 2.31, "hole_mass_mₑ": 18, "hole_masses_by_direction_mₑ": {"along a": 6.3, "along b": "over 50", "normal to the ab plane": "over 50"}, "hole_density_of_states_mass_mₑ": 13, "effective_density_of_valence_states_at_300_K_per_cm3": 1.1e+21, "valence_top_at": "zone-boundary point k = (0, 0.5, 0)", "distance_to_the_next_valence_band_of_its_spin_eV": 0.0, "distance_to_the_valence_top_of_the_other_spin_eV": 0.37}, "ground_state": {"method": "r²SCAN+rVV10", "program": "dft", "energy_above_hull_meV_per_atom": 103, "magnetic_order": "ferromagnetic", "kind_of_order_is_decided_in_this_method": false}, "notes_on_the_results": {"notes": ["The conduction band comes within 0.02 eV of its bottom at Γ too.", "Electrons, whose edge lies at a point near k = (0.22, 0, 0.18): 120 mₑ at 4° from [10−1], 450 along b and 830 at 13° from [101], with a harmonic mean of 260. Their band comes within 0.02 eV of that edge at Γ, where the gap counts as direct. Their density-of-states mass, that of one band with both spins which would hold as many carriers as all their valleys do, is 18.8 mₑ. At the edge's own wavevector, the next band of its spin lies 0.02 eV higher. Among the states within 0.1 eV of the edge, that vertical distance falls to zero. The other spin's edge lies about 2.31 eV higher.", "The valence band comes within 0.02 eV of its top at Γ too.", "Holes, whose edge lies at the zone-boundary point k = (0, 0.5, 0): 6.26 mₑ along a, 250 along b and 370 normal to the ab plane, with a harmonic mean of 18.0. Their band comes within 0.02 eV of that edge at Γ, where the gap counts as direct. Their density-of-states mass, that of one band with both spins which would hold as many carriers as all their valleys do, is 12.7 mₑ. Two bands of one spin meet at the edge, to within 5 meV. The other spin's edge lies about 0.37 eV lower.", "The gap of these bands, 1.47 eV, is well under HSE06's, 3.88, but HSE06 can overstate the gaps of such compounds, so either may be the nearer.", "The remaining notes are on the crystal's structure and ground state.", "The magnetic order is undecided, since the lowest states are too close to rank with confidence."], "on_the_method": {"known_error": "We have no test on magnets or on crystals of molecules or on bands as narrow as its electrons' and holes', whose masses depend strongly on the functional, and whose real carriers often hop as small polarons."}}, "run_times": {"this_property": ["r²SCAN+rVV10 single point with band energies, 5 runs (58 atoms, 72 k-points, spin-polarised): from 22 s (bands at 2 k-points) to 3.9 min (bands at 320 k-points) on 16 vCPUs, summing to 7.3 min.", "BoltzTraP2, band interpolation and Boltzmann transport (58 atoms, 6 bands, 205 irreducible k-points): 3 s on 4 vCPUs (AMD EPYC).", "Together these used 2.0 vCPU-hours."]}}